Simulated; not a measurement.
{"formula": "K3YAc2O6", "space_group": "C2/m", "property": "refractive index and optical absorption", "method": {"name": "r²SCAN by independent particles, moved to HSE06's gap, without excitons, local fields, phonons or spin–orbit coupling", "program": "dft", "known_error": "In our tests on 54 crystals with direct gaps over 1.2 eV, it missed the refractive index measured below the gap by 3% on average, while Abbe numbers were about a quarter too high, and absorption near the edge was often only half the measured."}, "notes": ["The remaining notes are on the crystal's structure and ground state.", "The gap in r²SCAN is typically 20 to 30% too narrow, by our tests.", "With spin–orbit coupling a gap in r²SCAN is usually too narrow, so it needn't be nearer the real one than the gap without."], "caution": "Some of these results are doubtful; see the notes after them.", "values": {"refractive_index_at_long_wavelengths": 1.82, "electronic_permittivity": 3.32, "refractive_index_at_589_nm": 1.85, "refractive_index_at_589_nm_by_polarisation": {"perpendicular to the ab plane": 1.8, "along a": 1.88, "along b": 1.88}, "birefringence_at_long_wavelengths": 0.073, "birefringence_at_589_nm": 0.079, "abbe_number": 37, "onset_of_direct_absorption_at_1_per_μm_eV": 5.08, "onset_above_band_gap_eV": 0.32, "onset_of_direct_absorption_at_10_per_μm_eV": 5.46, "direct_absorption_at_589_nm_per_μm": 0, "efficiency_of_an_ideal_solar_cell_0.5_μm_thick_by_direct_absorption_percent": 0.0}, "structure": {"cell": {"a": 6.438, "b": 11.169, "c": 6.601, "beta": 108.82}, "sites": [["K", "2a", 0, 0, 0], ["K", "4g", 0, 0.3414, 0], ["Y", "2d", 0, 0.5, 0.5], ["Ac", "4h", 0, 0.1671, 0.5], ["O", "4i", 0.2528, 0, 0.692], ["O", "8j", 0.2191, 0.345, 0.6938]], "relaxed_in": "r²SCAN", "starting_structure": "a calculated one from the Alexandria database"}, "ground_state": {"method": "r²SCAN", "program": "dft", "energy_above_hull_meV_per_atom": 18, "magnetic_order": "none"}, "notes_on_the_results": {"notes": ["Every transition is moved up by 0.87 eV, which makes the least direct gap 4.76 eV, as in HSE06. That is also its band gap.", "The transition across r²SCAN's least direct gap, at Γ, is forbidden or nearly so: its Kane energy 2|p|²/m is under 0.01 eV. The first transition at that point whose mean Kane energy is 1 eV or more lies 0.35 eV higher.", "Direct absorption that is under 1 per μm, but can still matter in a thick piece, begins at the least direct gap of 4.76 eV.", "Some polarisation reaches 1 per μm at 5.05 eV, and at 5.15 eV all of them do, a spread of 0.10 eV. The first polarisation lies along b and the last nearly perpendicular to the ab plane, 90° apart.", "Up to 12 eV, the mean ε₂, smoothed by 0.1 eV, has peaks of 3.8 at 8.7 eV and 3.9 at 9.9 eV.", "Spin–orbit coupling, which is left out, narrows the least direct gap by 0.14 eV, and may move the onsets by as much.", "The onsets share the error of HSE06's gap. In our tests on crystals other than halides to which it gave 4 to 6 eV, HSE06 missed 14 measured band gaps by 0.4 eV on average, nearly always too narrow, and 28 edges of absorption by as much, either way."]}, "run_times": {"this_property": ["HSE06 single point with band energies (12 atoms, 3×3×3 k-mesh, bands at 7 k-points): 26 s on 16 vCPUs (Intel Xeon).", "r²SCAN single point with independent-particle optics, 2 runs (12 atoms, 80 k-points): 24 s (1 k-point for the optics, 54 empty bands) and 9.6 min (74 empty bands, k·p interpolation between the k-points) on 4 vCPUs (Intel Xeon).", "Together these used 47 vCPU-minutes."]}}